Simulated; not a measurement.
{"property": "core-level binding energies and their shifts (XPS)", "surface": "bare Pt(111)", "species": "What this step leaves on the surface.", "step": "Dissociative adsorption, on bare Pt(111): MoO₂Cl₂ dissociates at its bond to Cl", "equation": "MoO₂Cl₂ → MoO₂Cl* + Cl*", "notation": "A star marks what is bound to the surface.", "molecules": ["MoO₂Cl₂, dichlorodioxomolybdenum"], "structure_from": "r²SCAN+rVV10 in our DFT code relaxed it, after a search with a learned potential. In that functional the step's energy is -1.92 eV, where a negative one is downhill. That doesn't show that the step occurs, and the product may have lower forms.", "series": ["Core levels after a step on several surfaces: MoO₂Cl₂ dissociates at its bond to Cl, changing the surface", "Core levels after a step on bare Pt(111): a precursor of Mo dissociates at its bond to Cl, changing the rest of the precursor", "Core levels after a step on bare Pt(111): MoO₂Cl₂ dissociates at its bond to L, changing which ligand L reacts", "Core levels after a step on bare Pt(111): MoO₂Cl₂ loses one Cl after another, the first as it arrives from the gas, changing the number of ligands already lost"], "slab": "The slab was cut from the bulk crystal, with 4 atomic layers. The lowest 2 are held at the bulk's places. Here its cell has 64 Pt, Mo, 2 O and 2 Cl in all, on 1.07 nm², which makes 0.94 of the added species per nm².", "definition": "A binding energy is the energy that takes one electron out of that atom's core shell, with the other electrons relaxed and the nuclei held, as in the main line of an X-ray photoelectron spectrum (XPS). It counts from the Fermi level. For a shift from a gas, the clean face's work function is added. A shift is this line less the other, so that a positive one is a higher binding energy. Its initial-state part is the change in the depth of the shell's Kohn–Sham level without a hole, and its final-state part is the rest, which is negative where the hole is better screened. Satellites, multiplets and vibrations are left out.", "method": "Plane-wave PAW DFT in VASP 6.6.1, in r²SCAN, RPBE and PBEsol, all on that one structure, with a cutoff of 450 eV, real-space projectors, Gaussian smearing of 0.15 eV, a Γ-centred 3×3 mesh, and the Coulomb kernel cut off across the vacuum. The PAW files are Pt, Mo_sv, O and Cl_GW. Each energy is the difference of two self-consistent total energies, with and without the hole (ΔSCF). The hole is spherical and has no spin, and the rest of the core is frozen. The runs have no spin. The electron goes to the Fermi level. Our own classical correction, for a charge and its mirror image with the calculated dipole, takes out the repulsion of the hole's periodic images. Charges are Bader's, from critic2, and count the hole's own. They're only a rough guide to a shift, since a hole makes its atom's basin swell, and the border between two atoms of one element moves easily. So a species' gain of Bader electrons overstates what the hole draws from the slab, most of all where its atom is bonded to the surface. A bond here is a distance within about 0.4 Å of the sum of two covalent radii.", "scale": "The calculation gives only differences, so each functional is made to match one measured line of each element, which no shift depends on: Mo 3d5/2 at 227.9 eV from the Fermi level in molybdenum (as given by the X-Ray Data Booklet); Cl 2p3/2 at 207.39 eV in HCl gas (as given by Beach, 1985); O 1s at 539.9 eV in H2O gas (as given by Ozaki et al., 2016); Pt 4f7/2 at 71.07 eV from the Fermi level in platinum (as given by NIST Technical Note 1289).", "known_errors": "Our lab check was on faces of metals, clean and with atoms or small molecules. r²SCAN missed 19 measured shifts of the substrate's own top atoms by 0.07 eV on average, or 20% of their mean size (RPBE by 0.06 eV and PBEsol by 0.06 eV), and by 0.1 at most, and had the right sign in 15 of the 15 of 0.2 eV or more. It missed 34 binding energies by 0.20 eV on average, or 0.05% (RPBE by 0.26 eV and PBEsol by 0.27 eV), and by 0.7 at most. In a change of those from one species or surface to another it missed by 0.29 eV, or 23% of the changes' mean size. That met our own marks. It had no case like this one, with such a species on this sort of substrate, so these values' errors may be larger. A transition metal's own line in a compound is less sure: r²SCAN missed 6 measured shifts of Ti, Cr, Fe and Co between gases by 0.45 eV on average, or 18% (HSE06 by 0.30 eV). The scale of Mo is set in a metallic crystal, and carries over to other materials less well. On such scales r²SCAN's binding energies of gases were off from measurements by -0.1 to +0.1 eV for Sn, -1.2 to -0.3 eV for Ti, -1.1 to -0.3 eV for Cr, +0.3 to +0.4 eV for Fe and +0.2 to +0.9 eV for Co (at most 0.3%), and no other element was tested. A distance between such a line and another element's has that error too, and shifts between like compounds should be surer. On the molecules by which we chose the PAW files, r²SCAN's shifts differed on average from those of all-electron PySCF, whose whole core relaxes, by 0.17 eV for Mo (3%; 4 molecules; 0.04 eV in the final-state part alone), 0.09 eV for Cl (3%; 7 molecules; 0.03 eV in the final-state part alone), 0.03 eV for O (2%; 8 molecules; 0.05 eV in the final-state part alone) and 0.03 eV for Pt (2%; 3 molecules; 0.05 eV in the final-state part alone). In tests on Al, Cu or Ru, a line moved by 0.02 eV on average and 0.07 at most with the holes twice as far apart, at the same coverage (6 holes, in PBEsol); by 0.01 eV on average and 0.02 at most with a finer k-mesh (6 holes, in PBEsol); by 0.04 eV on average and 0.14 at most with a cutoff of 600 eV and exact projectors (6 holes, in r²SCAN). At the top of a tall species the holes' distance moved one by 0.11 eV. No thicker slab of a metal was tested. No shift of a surface species from a free molecule was checked against measurements, and such a one also has the error of the face's vacuum level. The lines are for this coverage, and include the field of the species in the other cells. In three PBEsol tests outside metals, a quarter of the coverage moved a line by 0.14 to 0.37 eV, or 14 to 27% of the species' change to the vacuum level. A line also depends on its structure: bonds 0.02 Å shorter moved one molecule's Hf 4f by 0.22 eV.", "doubts_on_the_structure": ["The program warned of the electronic state or energy of the lowest product (unconfirmed nonmagnetic state)."], "substrate": {"about": "Its own lines are of a hole in a supercell of 64 atoms of the bulk crystal, at the slab's calculated lattice. The scales' crystals have lattices of their own, so even a pure metal's line can differ a little from the one that sets its scale.", "binding_energy_eV": {"Pt 4f7/2": {"r²SCAN": 71.06, "RPBE": 71.06, "PBEsol": 71.06}}, "clean_face's_work_function_eV": {"r²SCAN": 5.79, "RPBE": 5.53, "PBEsol": 5.84}, "work_function_with_the_species_in_r²SCAN_eV": 5.87}, "lines": [{"line": "Mo 3d5/2", "atom": "Mo1", "which_is": "Mo in ClMoO2, bonded to 2 O and Cl, and to 2 Pt of the surface", "atoms_like_it_with_itself": 1, "bond_lengths_ang": {"O": [1.68, 1.77], "Cl": [2.26], "surface Pt": [2.48, 3.17]}, "height_over_the_clean_face's_outermost_heavy_atom_ang": 2.3, "binding_energy_eV": {"r²SCAN": 229.89, "RPBE": 229.69, "PBEsol": 229.63}, "shifts": [{"from": "free MoO2Cl2's Mo bonded to 2 O and 2 Cl", "eV": {"r²SCAN": -3.93, "RPBE": -3.93, "PBEsol": -3.67}, "initial-state_part_in_r²SCAN_eV": -0.48, "final-state_part_in_r²SCAN_eV": -3.45}], "in_r²SCAN": {"bader_charge_without_and_with_the_hole_e": [2.18, 1.74], "species'_gain_of_bader_electrons_with_the_hole": 1.1, "correction_for_the_hole's_images_already_included_eV": 0.0}}, {"line": "Cl 2p3/2", "atom": "Cl2", "which_is": "Cl, bonded to 3 Pt of the surface", "atoms_like_it_with_itself": 1, "bond_lengths_ang": {"surface Pt": [2.46, 2.46, 2.48]}, "height_over_the_clean_face's_outermost_heavy_atom_ang": 1.8, "binding_energy_eV": {"r²SCAN": 198.39, "RPBE": 198.49, "PBEsol": 198.54}, "shifts": [{"from": "free MoO2Cl2's Cl bonded to Mo", "eV": {"r²SCAN": -2.37, "RPBE": -2.4, "PBEsol": -2.19}, "initial-state_part_in_r²SCAN_eV": 1.04, "final-state_part_in_r²SCAN_eV": -3.41}], "in_r²SCAN": {"bader_charge_without_and_with_the_hole_e": [-0.29, 0.04], "species'_gain_of_bader_electrons_with_the_hole": 0.7, "correction_for_the_hole's_images_already_included_eV": 0.0}}, {"line": "O 1s", "atom": "O3", "which_is": "O in ClMoO2, bonded to Mo, and to Pt of the surface", "atoms_like_it_with_itself": 1, "bond_lengths_ang": {"Mo": [1.77], "surface Pt": [2.11]}, "height_over_the_clean_face's_outermost_heavy_atom_ang": 2.2, "binding_energy_eV": {"r²SCAN": 529.78, "RPBE": 529.84, "PBEsol": 529.99}, "shifts": [{"from": "free MoO2Cl2's O bonded to Mo", "eV": {"r²SCAN": -2.83, "RPBE": -2.88, "PBEsol": -2.64}, "initial-state_part_in_r²SCAN_eV": 0.17, "final-state_part_in_r²SCAN_eV": -3.0}], "in_r²SCAN": {"bader_charge_without_and_with_the_hole_e": [-0.82, -0.61], "species'_gain_of_bader_electrons_with_the_hole": 0.81, "correction_for_the_hole's_images_already_included_eV": -0.01}}, {"line": "Cl 2p3/2", "atom": "Cl4", "which_is": "Cl in ClMoO2, bonded to Mo", "atoms_like_it_with_itself": 1, "bond_lengths_ang": {"Mo": [2.26]}, "height_over_the_clean_face's_outermost_heavy_atom_ang": 3.4, "binding_energy_eV": {"r²SCAN": 198.21, "RPBE": 198.27, "PBEsol": 198.26}, "shifts": [{"from": "free MoO2Cl2's Cl bonded to Mo", "eV": {"r²SCAN": -2.54, "RPBE": -2.62, "PBEsol": -2.47}, "initial-state_part_in_r²SCAN_eV": -0.23, "final-state_part_in_r²SCAN_eV": -2.31}], "in_r²SCAN": {"bader_charge_without_and_with_the_hole_e": [-0.48, 0.06], "species'_gain_of_bader_electrons_with_the_hole": 0.67, "correction_for_the_hole's_images_already_included_eV": -0.07}}, {"line": "O 1s", "atom": "O5", "which_is": "O in ClMoO2, bonded to Mo", "atoms_like_it_with_itself": 1, "bond_lengths_ang": {"Mo": [1.68]}, "height_over_the_clean_face's_outermost_heavy_atom_ang": 3.0, "binding_energy_eV": {"r²SCAN": 529.69, "RPBE": 529.73, "PBEsol": 529.84}, "shifts": [{"from": "free MoO2Cl2's O bonded to Mo", "eV": {"r²SCAN": -2.91, "RPBE": -2.99, "PBEsol": -2.79}, "initial-state_part_in_r²SCAN_eV": -0.16, "final-state_part_in_r²SCAN_eV": -2.75}], "in_r²SCAN": {"bader_charge_without_and_with_the_hole_e": [-0.77, -0.56], "species'_gain_of_bader_electrons_with_the_hole": 0.81, "correction_for_the_hole's_images_already_included_eV": -0.01}}, {"line": "Pt 4f7/2", "atom": "Pt6", "which_is": "surface Pt bonded to 9 Pt, and to Mo of the species", "atoms_like_it_with_itself": 1, "bond_lengths_ang": {"Pt": "2.70 to 2.82", "species Mo": [3.17]}, "height_over_the_clean_face's_outermost_heavy_atom_ang": 0.0, "binding_energy_eV": {"r²SCAN": 70.72, "RPBE": 70.7, "PBEsol": 70.7}, "shifts": [{"from": "the substrate's own line", "eV": {"r²SCAN": -0.34, "RPBE": -0.37, "PBEsol": -0.36}, "initial-state_part_in_r²SCAN_eV": -0.5, "final-state_part_in_r²SCAN_eV": 0.16}], "in_r²SCAN": {"bader_charge_without_and_with_the_hole_e": [-0.07, 0.0], "correction_for_the_hole's_images_already_included_eV": 0.0}}, {"line": "Pt 4f7/2", "atom": "Pt7", "which_is": "surface Pt bonded to 9 Pt, and to Mo of the species", "atoms_like_it_with_itself": 1, "bond_lengths_ang": {"Pt": "2.70 to 2.94", "species Mo": [2.48]}, "height_over_the_clean_face's_outermost_heavy_atom_ang": 0.1, "binding_energy_eV": {"r²SCAN": 71.58, "RPBE": 71.49, "PBEsol": 71.46}, "shifts": [{"from": "the substrate's own line", "eV": {"r²SCAN": 0.52, "RPBE": 0.43, "PBEsol": 0.4}, "initial-state_part_in_r²SCAN_eV": 0.16, "final-state_part_in_r²SCAN_eV": 0.36}], "in_r²SCAN": {"bader_charge_without_and_with_the_hole_e": [-0.27, -0.21], "correction_for_the_hole's_images_already_included_eV": 0.0}}, {"line": "Pt 4f7/2", "atom": "Pt8", "which_is": "surface Pt bonded to 9 Pt, and to Cl of the species", "atoms_like_it_with_itself": 3, "bond_lengths_ang": {"Pt": "2.68 to 2.99", "species Cl": [2.48]}, "height_over_the_clean_face's_outermost_heavy_atom_ang": 0.0, "binding_energy_eV": {"r²SCAN": 70.96, "RPBE": 70.93, "PBEsol": 70.94}, "shifts": [{"from": "the substrate's own line", "eV": {"r²SCAN": -0.1, "RPBE": -0.13, "PBEsol": -0.13}, "initial-state_part_in_r²SCAN_eV": -0.21, "final-state_part_in_r²SCAN_eV": 0.11}], "in_r²SCAN": {"bader_charge_without_and_with_the_hole_e": [0.06, 0.1], "correction_for_the_hole's_images_already_included_eV": 0.0}}, {"line": "Pt 4f7/2", "atom": "Pt9", "which_is": "surface Pt bonded to 9 Pt, and to O of the species", "atoms_like_it_with_itself": 1, "bond_lengths_ang": {"Pt": "2.71 to 2.94", "species O": [2.11]}, "height_over_the_clean_face's_outermost_heavy_atom_ang": 0.1, "binding_energy_eV": {"r²SCAN": 71.29, "RPBE": 71.25, "PBEsol": 71.24}, "shifts": [{"from": "the substrate's own line", "eV": {"r²SCAN": 0.23, "RPBE": 0.19, "PBEsol": 0.18}, "initial-state_part_in_r²SCAN_eV": 0.2, "final-state_part_in_r²SCAN_eV": 0.03}], "in_r²SCAN": {"bader_charge_without_and_with_the_hole_e": [0.11, 0.13], "correction_for_the_hole's_images_already_included_eV": 0.0}}], "agreement_of_the_functionals": {"shifts_whose_sign_they_agree_on": 9, "shifts_whose_sign_they_disagree_on": 0, "their_mean_span": "0.14 eV, or 8% of the shifts' mean size"}, "clean_face's_top_atoms'_binding_energies_in_r²SCAN_eV": ["Pt bonded to 9 Pt, 0.0 Å deep: 70.72", "Pt bonded to 12 Pt, 2.3 Å deep: 71.01"], "structure": {"about": "In Å, with z along the outward normal. The atoms with lines are numbered, and the rest of the species and the slab's nearest atoms follow.", "cell_ang": [[11.102, 0.0, 0.0], [-5.551, 9.615, 0.0], [0.0, 0.0, 21.0]], "atoms": ["Mo1 0.00 0.00 0.00", "Cl2 -5.16 0.60 -0.49", "O3 -0.95 1.49 -0.06", "Cl4 -1.18 -1.55 1.14", "O5 1.46 0.30 0.77", "Pt6 1.74 1.43 -2.24", "Pt7 0.42 -1.07 -2.19", "Pt8 -6.66 1.47 -2.27", "Pt9 -1.01 1.50 -2.17", "Pt -5.16 -1.11 -2.26", "Pt -3.72 1.48 -2.28", "Pt -7.93 2.18 -4.52", "Pt 1.77 -3.41 -2.25", "Pt -7.97 3.84 -2.26", "Pt 3.15 -1.02 -2.29", "Pt -1.00 -3.41 -2.26", "Pt 0.39 3.86 -2.25", "Pt -2.40 3.89 -2.25", "Pt 0.37 2.21 -4.53", "Pt -2.39 2.18 -4.48", "Pt 0.39 -2.58 -4.53", "Pt -2.37 -1.02 -2.30", "Pt 1.77 -0.20 -4.54", "Pt -5.18 3.85 -2.29", "Pt -6.55 -0.20 -4.54", "Pt -5.17 2.21 -4.55", "Pt -0.99 -0.19 -4.51"]}, "run_times": ["the ground state of a slab in VASP, in PBEsol and then RPBE and then r²SCAN (69 atoms): 2,214 s on 16 vCPUs (AMD EPYC).", "a core hole of a slab in VASP, in PBEsol and then RPBE and then r²SCAN, 9 runs (69 atoms): 1,651 to 2,768 s each on 16 vCPUs (AMD EPYC, Intel Xeon)."]}